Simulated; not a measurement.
{"material": "amorphous Ti₈₅W₈Zr₇ oxide", "nominal_atomic_percent": {"O": 67.53, "Ti": 27.6, "W": 2.6, "Zr": 2.27}, "how_its_cells_were_made": "The learned potential PET-MAD-S 1.6 cooled 6 melts of about 102 atoms (starting temperature 2900 to 3100 K) at 64 to 68 K/ps, with its pressure corrected to DFT's, to 45% of their starting temperature, and then to 300 K in a few ps. VASP, in r²SCAN+rVV10 without spin, then relaxed each glass's atoms and volume at 0 K. Springs kept the hot anions from pairing. So fast a quench leaves more disorder than a real glass has, and the composition may really crystallise or unmix.", "cell": "Number 5 of 6. One cell's values scatter about the glass's.", "atoms_in_the_cell": {"O": 68, "Ti": 28, "W": 2, "Zr": 3}, "structure": {"method": "A learned potential's quench, last relaxed in r²SCAN+rVV10 by our DFT code.", "cubic_cell_side_angstrom": 10.535, "positions_angstrom": {"O": [[9.27, 0.55, 3.44], [1.05, 8.56, 7.73], [2.98, 1.92, 5.96], [3.52, 1.06, 3.21], [0.73, 6.97, 0.25], [6.03, 9.85, 6.94], [5.1, 6.39, 1.51], [7.75, 7.48, 0.89], [8.07, 1.98, 1.54], [4.46, 6.53, 7.45], [5.12, 4.42, 2.86], [6.3, 0.17, 2.54], [10.3, 4.31, 1.43], [5.03, 5.74, 9.76], [7.91, 3.09, 3.85], [9.05, 8.3, 8.59], [4.85, 9.95, 4.47], [4.56, 4.23, 5.92], [6.25, 1.0, 10.18], [0.81, 3.42, 6.77], [1.42, 6.47, 2.71], [8.15, 5.66, 9.27], [10.16, 1.06, 10.39], [6.54, 5.64, 4.78], [10.01, 7.42, 4.74], [8.15, 10.01, 0.73], [3.06, 7.6, 0.48], [7.35, 0.16, 5.09], [8.15, 8.78, 3.56], [10.01, 9.56, 6.03], [0.31, 8.98, 2.56], [5.08, 3.43, 9.6], [2.93, 3.93, 7.82], [2.0, 5.49, 5.86], [2.73, 3.38, 3.83], [5.95, 8.02, 3.35], [5.17, 7.9, 5.72], [4.07, 1.24, 8.18], [5.45, 8.96, 1.01], [3.73, 8.59, 8.91], [1.36, 9.44, 0.03], [0.55, 4.44, 9.38], [6.37, 4.47, 7.65], [6.22, 7.92, 9.05], [3.3, 9.7, 6.43], [2.22, 1.99, 9.78], [10.28, 6.23, 7.17], [3.6, 0.31, 0.7], [0.25, 2.53, 4.25], [1.25, 0.67, 7.5], [8.45, 4.58, 5.96], [3.72, 6.58, 4.07], [1.24, 0.02, 4.67], [6.32, 1.96, 6.87], [1.88, 8.1, 5.19], [3.15, 8.89, 2.78], [7.88, 7.7, 6.02], [8.92, 1.99, 6.34], [5.59, 2.17, 4.44], [4.62, 2.6, 1.3], [8.25, 0.31, 8.6], [2.86, 4.67, 0.76], [2.18, 6.33, 8.65], [8.27, 5.79, 2.99], [8.17, 2.8, 9.54], [1.23, 1.27, 2.01], [10.3, 5.03, 4.51], [6.87, 4.4, 0.77]], "Ti": [[2.47, 2.09, 7.98], [2.84, 3.86, 5.67], [1.56, 7.97, 1.71], [1.06, 5.1, 0.46], [4.61, 4.9, 8.05], [5.34, 6.22, 3.43], [6.63, 8.91, 4.99], [7.72, 0.8, 6.87], [7.91, 7.37, 9.62], [7.06, 4.17, 9.46], [9.54, 7.88, 6.91], [2.0, 7.95, 9.4], [1.04, 6.39, 4.51], [7.62, 1.28, 3.32], [4.41, 10.17, 2.25], [9.87, 9.47, 3.98], [4.81, 7.51, 0.03], [4.65, 1.58, 10.12], [1.69, 1.6, 3.7], [8.56, 6.06, 4.72], [7.17, 8.87, 1.9], [4.69, 4.55, 0.79], [4.38, 2.74, 3.12], [5.03, 8.29, 7.63], [1.07, 5.14, 7.8], [1.49, 0.68, 0.34], [9.95, 3.37, 5.58], [3.65, 8.36, 4.63]], "W": [[8.37, 1.01, 10.3], [1.43, 9.79, 6.42]], "Zr": [[4.78, 0.82, 6.02], [8.43, 4.04, 2.01], [6.6, 3.77, 5.64]]}}, "density": {"method": "The volume that VASP's r²SCAN+rVV10 gave after the learned potential's quench.", "known_error": "It was 4% from the measured density (root mean square) in 45 oxide glasses and dense films.", "g_per_cm3": 4.36}, "thermal_conductivity": {"method": "Calculated by the harmonic theory of Allen and Feldman, in r²SCAN+rVV10 without spin, by our plane-wave PAW DFT code. That relaxed the cell's atoms again at its volume, to 0.003 eV/Å, and found its force constants by perturbation theory, at 500 eV and Γ. They were interpolated to 4×4×4 wavevectors, with the long-ranged forces of the Born charges. A mode's diffusivity sums its couplings to the others by the heat flux, and we gave that sum's delta function a Gaussian's standard deviation of 1.2 meV, which is four spacings of the lower half of the modes. The modes have Bose–Einstein statistics, and the structure is frozen at every temperature. Anharmonicity, the long free paths of sound waves, any electrons' heat and a film's interfaces are left out.", "known_error": "It usually reads low, and it failed its check on films. For about 55 bulk oxide glasses at room temperature, it gave a median 0.8 of the measured value, and 0.65 to 1.1 for eight in ten. About a quarter of those were measured as diffusivities, which we multiplied by our own heat capacities. For 19 oxide and nitride films the median was 0.8 too, but that range was 0.5 to 1.6, and it predicted the changes between one laboratory's films no better than assuming none. In–Zn and In–Ga–Zn oxides read 0.45 to 0.75, and no oxide of Hf or Zr could be checked. Other temperatures are nearly unchecked, and the cold values can be much lower still, as Si₃N₄'s was at 100 K.", "at_300_k_w_per_m_k": 1.07, "along_x_y_and_z_at_300_k_w_per_m_k": [1.01, 1.09, 1.11], "by_temperature_w_per_m_k": {"100 K": 0.476, "150 K": 0.698, "200 K": 0.862, "250 K": 0.98, "300 K": 1.07, "400 K": 1.18, "500 K": 1.24, "600 K": 1.28}}, "dielectric_response": {"method": "Perturbation theory in r²SCAN+rVV10 by our DFT code, on a shifted 2×2×2 mesh, with the ions' part from the harmonic modes at Γ. One soft mode can dominate that part in a cell.", "known_error": "These weren't themselves checked against measurements. In 356 oxide cells both constants were a median 2% above those of a method in VASP, whose static constant erred by about 25% against measured oxides. That one was 1.6 to 1.8 times too high for five of nine films with much La or Zr, and only 0.4 to 0.6 of the four highest measured constants, those of Nb₂O₅, SrTa₂O₆, LaLuO₃ and a bismuth borate.", "electronic_dielectric_constant": 5.49, "static_dielectric_constant": 29.0, "mean_born_charges_e": {"O": -2.66, "Ti": 5.31, "W": 7.76, "Zr": 5.58}}, "run_times": ["r²SCAN+rVV10 relaxation, perturbation theory with a field and Allen–Feldman sums in our DFT code (101 atoms): 573 s on 16 vCPUs (AMD EPYC)."]}